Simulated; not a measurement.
{"formula": "C14H11ClO2", "space_group": "P-1", "property": "effective masses", "method": {"name": "r²SCAN+rVV10 without spin–orbit coupling or phonons, as the bare bands' conductivity masses, averaged over each edge's carriers at 300 K", "program": "The DFT code and BoltzTraP2 26.3.1"}, "notes": ["A carrier's mass is the harmonic mean over directions.", "The distance to the next band is the least at one k-point, among the states within 0.1 eV of the edge.", "A density-of-states mass gives the effective density of states at 300 K, and can lie under the conductivity mass where a band isn't parabolic.", "Values are capped at 50 mₑ. A heavier mass is only rough, and the interpolation's noise can make it far too light.", "Coordinates of k are in the reciprocal axes of the conventional cell.", "The remaining notes are on the crystal's structure and ground state.", "In a crystal of molecules, the gap in r²SCAN+rVV10 was typically 35 to 45% narrower than by G₀W₀ in our tests."], "values": {"electron_mass_mₑ": 8.0, "electron_masses_by_direction_mₑ": {"along [10−1]": 2.8, "at 3° from b": "over 50", "at 25° from [101]": "over 50"}, "electron_density_of_states_mass_mₑ": 12, "effective_density_of_conduction_states_at_300_K_per_cm3": 1.1e+21, "conduction_bottom_at": "zone-boundary point k = (0, 0.5, 0.5)", "distance_to_the_next_conduction_band_eV": 0.09, "hole_mass_mₑ": 22, "hole_masses_by_direction_mₑ": {"along b": 7.9, "at 4° from [10−1]": "over 50", "at 21° from [101]": "over 50"}, "hole_density_of_states_mass_mₑ": 13, "effective_density_of_valence_states_at_300_K_per_cm3": 1.1e+21, "valence_top_at": "zone-boundary point k = (0, 0.5, 0)", "distance_to_the_next_valence_band_eV": 0.01}, "structure": {"cell": {"a": 7.134, "b": 7.096, "c": 10.836, "alpha": 88.45, "beta": 87.67, "gamma": 82.99}, "sites": [["C", "2i", 0.0572, 0.1913, 0.0829], ["C", "2i", 0.068, 0.0927, 0.1953], ["C", "2i", 0.0866, 0.8884, 0.7222], ["C", "2i", 0.1074, 0.6965, 0.9506], ["C", "2i", 0.0871, 0.6077, 0.2984], ["C", "2i", 0.2533, 0.7756, 0.7536], ["C", "2i", 0.2629, 0.6835, 0.8691], ["C", "2i", 0.2554, 0.6706, 0.3564], ["C", "2i", 0.2595, 0.6935, 0.4825], ["C", "2i", 0.4199, 0.7425, 0.5395], ["C", "2i", 0.4269, 0.7613, 0.6727], ["C", "2i", 0.416, 0.2349, 0.535], ["C", "2i", 0.4222, 0.2487, 0.6632], ["C", "2i", 0.4167, 0.7046, 0.2846], ["H", "2i", -0.0232, 0.5864, 0.368], ["H", "2i", 0.0264, 0.7132, 0.2311], ["H", "2i", 0.0791, 0.9662, 0.6346], ["H", "2i", 0.1131, 0.6208, 0.0386], ["H", "2i", 0.1261, 0.4746, 0.2499], ["H", "2i", 0.1365, 0.6681, 0.5396], ["H", "2i", 0.1973, 0.0054, 0.2184], ["H", "2i", 0.2792, 0.2086, 0.3947], ["H", "2i", 0.298, 0.2262, 0.7198], ["H", "2i", 0.3939, 0.6002, 0.8941], ["H", "2i", 0.4158, 0.6911, 0.1849], ["O", "2i", 0.2546, 0.2001, 0.4861], ["O", "2i", 0.4195, 0.2339, 0.2776], ["Cl", "2i", 0.2539, 0.1729, 0.9825]], "relaxed_in": "r²SCAN+rVV10", "starting_structure": "a measured one from the Crystallography Open Database"}, "ground_state": {"method": "r²SCAN+rVV10", "program": "dft", "energy_above_hull_meV_per_atom": 197, "magnetic_order": "none"}, "notes_on_the_results": {"notes": ["Electrons, whose edge lies at the zone-boundary point k = (0, 0.5, 0.5): 2.79 mₑ along [10−1], 110 at 3° from b and 130 at 25° from [101], with a harmonic mean of 7.98. Their density-of-states mass, with all bands and valleys, is 12.5 mₑ. At the edge's own wavevector, the next band lies 0.36 eV higher. Among the states within 0.1 eV of the edge, that vertical distance falls to about 0.09 eV.", "Holes, whose edge lies at the zone-boundary point k = (0, 0.5, 0): 7.90 mₑ along b, 100 at 4° from [10−1] and 300 at 21° from [101], with a harmonic mean of 21.5. Their density-of-states mass, with all bands and valleys, is 12.7 mₑ. At the edge's own wavevector, the next band lies 0.15 eV lower. Among the states within 0.1 eV of the edge, that vertical distance falls to about 0.01 eV.", "The remaining notes are on the crystal's structure and ground state.", "Its volume ends 9% smaller than in the measured structure from which it began. The calculation leaves out thermal and zero-point expansion."], "on_the_method": {"known_error": "We have no test on crystals of molecules or on bands as narrow as its electrons' and holes', whose masses depend strongly on the functional, and whose real carriers often hop as small polarons."}}, "run_times": {"this_property": ["r²SCAN+rVV10 single point with band energies, 5 runs (56 atoms, 24 k-points): from 15 s (bands at 91 k-points) to 91 s (bands at 320 k-points) on 16 vCPUs, summing to 4.1 min.", "BoltzTraP2, band interpolation and Boltzmann transport (56 atoms, 4 bands, 405 irreducible k-points): 5 s on 4 vCPUs (AMD EPYC).", "Together these used 66 vCPU-minutes."]}}